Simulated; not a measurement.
{"formula": "SrPtZn", "space_group": "Pnma", "property": "Seebeck coefficient against doping and temperature", "of": {"carriers": "electrons"}, "method": {"name": "Boltzmann equation at a constant relaxation time, on HSE06's bands with spin–orbit coupling, as our own script fitted them to its levels and r²SCAN's", "program": "The DFT code and BoltzTraP2 26.3.1", "known_error": "In our tests on five undoped semimetals at 300 K, it had the wrong sign in two, and missed the measured coefficients by 8 to 79 μV/K, while it gave another, Fe₂VAl, a false gap of about 1 eV. In later tests with the DFT code on ScAs and WSi₂, whose bands overlap by over 1 eV, it had the right signs, and missed their small coefficients by up to 7 μV/K. Our only test on a doped crystal whose bands overlap by over 0.1 eV in r²SCAN was Cu₃SbSe₄, which is really a semiconductor, and there it missed measured coefficients by up to 370 μV/K."}, "notes": ["Each mass is that of one parabolic band with as many electrons and the same conductivity or Seebeck coefficient. Those are of the electrons alone, and count the undoped crystal's own among them.", "The values without an axis are for grains of all orientations side by side.", "While one sign of carrier conducts, the coefficient depends on how the relaxation time changes with energy, and not on its length. The second set of values has scattering in proportion to the density of states, which in doped crystals missed measurements by more, nearly always falling short, and sometimes had the wrong sign. Among undoped semimetals it had the measured sign in CoSi, NbP, NbAs, TaAs and ScAs, but on r²SCAN's bands not in Fe₂VAl.", "Doping only moves the Fermi level in the static crystal's bands, which is crude at 10²¹ per cm³. Phonon drag and polarons are left out, and whether the crystal can be so doped or so heated isn't calculated."], "caution": "Some of these results are doubtful; see the notes after them.", "structure": {"cell": {"a": 7.448, "b": 4.502, "c": 7.785}, "sites": [["Sr", "4c", 0.0085, 0.25, 0.1935], ["Pt", "4c", 0.2978, 0.25, 0.903], ["Zn", "4c", 0.1652, 0.25, 0.5794]], "relaxed_in": "r²SCAN", "starting_structure": "a calculated one from the Materials Cloud three-dimensional crystals database, as copied in the data set Massive Atomic Diversity"}, "values": {"seebeck_coefficient_microvolt_per_K": null}, "ground_state": {"method": "r²SCAN", "program": "dft", "energy_above_hull_meV_per_atom": 6, "magnetic_order": "none"}, "notes_on_the_results": {"notes": ["The interpolation misses further points by about 16 meV, which is more than our check allows. So the figures are only a guide, and aren't counted as this crystal's values.", "The bands are r²SCAN's, corrected by a fit to HSE06's own levels at 63 k-points. Near the edges the fit misses a point that is left out of it by about 29 meV, on average.", "The bands have an overlap of 1.55 eV, against an overlap of 1.34 eV in r²SCAN with spin–orbit coupling. A narrow gap or an overlap can change much with the method, and these results with it. HSE06 was made self-consistent on a thin k-mesh, which can widen a narrow gap by about 0.05 eV.", "Within 0.3 eV of their bottom, the conduction bands have minima at a point near k = (0, 0.44, 0) (2 valleys). Here k is in the reciprocal axes of the conventional cell. Valleys with a barrier of under 15 meV between them count as one.", "BoltzTraP2 interpolated the bands from 748 k-points that symmetry leaves distinct, and misses further points in and around the overlap by about 16 meV.", "If the real crystal has a gap, even HSE06 may leave it too narrow or closed, since the structure was relaxed without one, which can move the bonds that set it.", "The undoped crystal's own electrons and holes change the coefficient by 10 μV/K or more up to 10²¹ per cm³ at 300 K, up to 10²¹ at 600 K and up to 10²¹ at 900 K, and the second set's often at heavier doping and lower temperature too. Those values, of which some even have their sign reversed, hang on the overlap, and on giving electrons and holes the same relaxation time.", "The undoped values hang on the overlap, and the coefficient above all on the assumption that electrons and holes have the same relaxation time.", "No doping that was calculated gives the coefficient the carriers' own sign, so they have no power factor.", "The remaining notes are on the crystal's structure and ground state.", "The crystal lies 6 meV per atom above another structure of this formula, one from Alexandria in space group P6_3/mmc."]}, "run_times": {"this_property": ["r²SCAN+SOC single point with band energies, 14 runs (12 atoms, 192 k-points): from 26 s (bands at 9 k-points) to 74 s (bands at 85 k-points) on 16 vCPUs (AMD EPYC), summing to 13 min.", "Gaussian-process model of a hybrid's correction to the bands, 5 runs: 1 to 2 s each on 4 vCPUs, summing to 8 s.", "HSE06+SOC single point with band energies, 5 runs (12 atoms, 16 k-points, light settings): from 9.1 min (bands at 9 k-points) to 14 min (bands at 12 k-points) on 16 vCPUs (AMD EPYC), summing to 60 min.", "BoltzTraP2, band interpolation and Boltzmann transport (12 atoms, 14 bands, 748 irreducible k-points): 18 s on 4 vCPUs (Intel Xeon).", "BoltzTraP2, band interpolation and search for valleys (12 atoms, 14 bands, 748 irreducible k-points): 14 s on 4 vCPUs (Intel Xeon).", "Together these used 19 vCPU-hours."]}}